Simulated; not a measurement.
{"formula": "C15H11F2NO", "space_group": "P-1", "property": "refractive index and optical absorption", "method": {"name": "r²SCAN+rVV10 by independent particles, moved to HSE06's gap, without excitons, local fields, phonons or spin–orbit coupling", "program": "dft", "known_error": "In our tests on three crystals of molecules or rare-gas atoms the refractive index was 6 to 9% too high, partly because their relaxed cells are denser than the measured ones."}, "notes": ["Local fields, which are strong in a molecule or a molecular ion, would lower the index most along its bonds, and can halve the birefringence, though they hardly changed a carbonate's.", "The onsets rest on HSE06's gap, which is too narrow in such crystals, and leave out excitons, which lower a real edge and so take back much of that error, or reverse it. In our two tests, that gap lay 0.3 and 0.4 eV above the measured edge of absorption.", "Coordinates of k are in the reciprocal axes of the conventional cell.", "The remaining notes are on the crystal's structure and ground state.", "In a crystal of molecules, the gap in r²SCAN+rVV10 was typically 35 to 45% narrower than by G₀W₀ in our tests."], "structure": {"cell": {"a": 6.742, "b": 8.328, "c": 10.162, "alpha": 89.5, "beta": 95.76, "gamma": 95.35}, "sites": [["C", "2i", -0.0024, 0.0829, 0.1745], ["C", "2i", 0.0242, 0.1908, 0.3964], ["C", "2i", 0.0694, 0.7386, 0.4971], ["C", "2i", 0.062, 0.2991, 0.63], ["C", "2i", 0.0865, 0.8447, 0.7258], ["C", "2i", 0.1948, 0.0408, 0.1979], ["C", "2i", 0.2256, 0.1532, 0.4179], ["C", "2i", 0.2817, 0.3317, 0.6063], ["C", "2i", 0.3072, 0.0737, 0.3172], ["C", "2i", 0.3056, 0.5859, 0.0468], ["C", "2i", 0.312, 0.4709, 0.1454], ["C", "2i", 0.4218, 0.3609, 0.7305], ["C", "2i", 0.4291, 0.2459, 0.8312], ["C", "2i", 0.436, 0.7253, 0.0585], ["C", "2i", 0.4498, 0.4982, 0.2562], ["H", "2i", 0.0091, 0.4011, 0.6788], ["H", "2i", 0.0409, 0.1937, 0.6945], ["H", "2i", 0.087, 0.9404, 0.9207], ["H", "2i", 0.2384, 0.8107, 0.74], ["H", "2i", 0.2108, 0.3619, 0.1345], ["H", "2i", 0.2628, 0.9841, 0.1204], ["H", "2i", 0.2969, 0.4407, 0.5448], ["H", "2i", 0.3319, 0.1344, 0.8246], ["H", "2i", 0.4607, 0.0432, 0.3336], ["H", "2i", 0.4582, 0.408, 0.3336], ["H", "2i", 0.4895, 0.1992, 0.5279], ["O", "2i", 0.2478, 0.7151, 0.5077], ["N", "2i", 0.3393, 0.1945, 0.5338], ["F", "2i", 0.178, 0.5635, 0.9372], ["F", "2i", 0.4288, 0.8336, 0.9591]], "relaxed_in": "r²SCAN+rVV10", "starting_structure": "a measured one from the Crystallography Open Database"}, "values": {"refractive_index_at_long_wavelengths": 1.79, "electronic_permittivity": 3.22, "refractive_index_at_589_nm": 1.86, "refractive_index_at_589_nm_by_polarisation": {"at 28° from b": 1.71, "at 40° from a": 1.86, "at 43° from c": 2.0}, "birefringence_at_long_wavelengths": 0.252, "birefringence_at_589_nm": 0.294, "abbe_number": 15, "onset_of_direct_absorption_at_1_per_μm_eV": 3.32, "onset_above_band_gap_eV": 0.05, "onset_of_direct_absorption_at_10_per_μm_eV": 3.48, "direct_absorption_at_589_nm_per_μm": 0, "efficiency_of_an_ideal_solar_cell_0.5_μm_thick_by_direct_absorption_percent": 1.9}, "ground_state": {"method": "r²SCAN+rVV10", "program": "dft", "energy_above_hull_meV_per_atom": 256, "magnetic_order": "none"}, "notes_on_the_results": {"notes": ["Every transition is moved up by 0.79 eV, which makes the least direct gap 3.30 eV, as in HSE06. The band gap in HSE06 is 3.27 eV, and without phonons nothing is absorbed between the two.", "The transition across r²SCAN+rVV10's least direct gap, at the zone-boundary point k = (0, 0.5, −0.5), is forbidden or nearly so: its Kane energy 2|p|²/m is under 0.01 eV. The first transition at that point whose mean Kane energy is 1 eV or more lies 1.68 eV higher.", "Some polarisation reaches 1 per μm at 3.30 eV, and at 3.55 eV all of them do, a spread of 0.24 eV. The first polarisation lies at 35° from a and the last at 35° from b, 78° apart.", "Up to 10 eV, the mean ε₂, smoothed by 0.1 eV, has 5 peaks, of which the lowest in energy and the most prominent are 2.5 at 3.6 eV, 3.3 at 5.1 eV, 4.6 at 6.1 eV and 3.4 at 6.7 eV.", "The remaining notes are on the crystal's structure and ground state.", "Its volume ends 8% smaller than in the measured structure from which it began. The calculation leaves out thermal and zero-point expansion."]}, "run_times": {"this_property": ["HSE06 single point with band energies (60 atoms, 18 k-points, bands at 7 k-points): 37 s on 32 vCPUs (Intel Xeon).", "r²SCAN+rVV10 single point with independent-particle optics (60 atoms, 36 k-points, 18-point k-mesh for the optics, 236 bands, k·p interpolation between the k-points): 32 s on 16 vCPUs (AMD EPYC).", "r²SCAN+rVV10 single point with independent-particle optics (60 atoms, 36 k-points, 1 k-point for the optics, 83 empty bands): 31 s on 16 vCPUs (AMD EPYC).", "Together these used 37 vCPU-minutes."]}}